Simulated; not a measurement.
{"formula": "LuRu2", "space_group": "P6_3/mmc", "property": "Bader charges", "method": {"name": "r²SCAN, with Bader's analysis of the density", "program": "our DFT code", "known_error": "In our tests on over 100 crystals, our DFT code's and VASP's mean charges of an element differed by 0.01 e in the median, and by about 0.3 e at most, in perchlorates, where our DFT code's match a calculation with all the electrons."}, "notes": ["A Bader charge is not an oxidation state: in a salt it's usually smaller, and in an alloy it also counts how the atoms share the space.", "Our own script averages the atoms' charges, and gives any maximum of the density on a bond between two like atoms of a non-metal or metalloid to those atoms.", "Electrons between the atoms, as in an electride, count as an atom's unless the density has a maximum there."], "caution": "The crystal's structure or ground state is in some doubt; see the notes after the results.", "structure": {"cell": {"a": 5.177, "c": 8.783}, "sites": [["Lu", "4f", "1/3", "2/3", 0.067], ["Ru", "2a", 0, 0, 0], ["Ru", "6h", 0.8284, 0.6568, 0.25]], "relaxed_in": "r²SCAN", "starting_structure": "a calculated one from the Materials Project"}, "values": {"mean_charges_e": {"Lu": 1.57, "Ru": -0.78}, "mean_basin_volumes_Å3": {"Lu": 13.8, "Ru": 18.6}}, "ground_state": {"method": "r²SCAN", "program": "our DFT code", "energy_above_hull_meV_per_atom": 0, "magnetic_order": "ferromagnetic", "kind_of_order_is_decided_in_this_method": false}, "notes_on_the_results": {"notes": ["The remaining notes are on the crystal's structure and ground state.", "Learned potentials relaxed some other structures of this formula and put them higher, and DFT didn't calculate them, so one may still be lower.", "The magnetic order is undecided, since the lowest states are too close to rank with confidence. DFT often gives a metal weak moments that the real one lacks, so this one's may not be real."]}, "run_times": {"this_property": ["Our DFT code, r²SCAN single point with Bader charges (12 atoms, 600 k-points, spin-polarised): 71 s on 16 vCPUs (AMD EPYC)."]}}